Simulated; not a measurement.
{"formula": "HfSiSe", "space_group": "P4/nmm", "property": "pair of antisites", "of": {"defect": "Hf and Si on each other's sites", "charge": 0}, "method": {"name": "r²SCAN supercell, relaxed in a fixed cell", "program": "dft", "known_error": "It wasn't checked against measurement; in our tests larger cells changed it by up to 0.52 eV, and may change it by more where the two atoms aren't neighbours or leave their sites."}, "notes": ["Two nearby atoms of unlike elements, from among Hf and Si, were exchanged in a supercell of 48 atoms that repeats every 10.0 Å, and all atoms were relaxed in the fixed cell.", "The values leave out spin–orbit coupling."], "caution": "The crystal's structure or ground state is in some doubt; see the notes after the results.", "structure": {"origin_choice": 2, "cell": {"a": 3.528, "c": 9.292}, "sites": [["Hf", "2c", 0.25, 0.25, 0.2292], ["Si", "2a", 0.75, 0.25, 0], ["Se", "2c", 0.25, 0.25, 0.6479]], "relaxed_in": "r²SCAN", "starting_structure": "a measured one from the Crystallography Open Database"}, "values": {"energy_to_exchange_two_nearby_atoms_eV": 4.95}, "ground_state": {"method": "r²SCAN", "program": "dft", "energy_above_hull_meV_per_atom": 0, "magnetic_order": "none"}, "notes_on_the_results": {"notes": ["The pair is Hf–Si (2.77 Å), whose exchange takes 4.95 eV.", "The mean distance to the atoms that were nearest to each site goes from 2.75 to 2.83 Å with Si on Hf's site (3 Si, 1 Hf and 4 Se, which end at 2.35 to 3.37 Å) and from 2.63 to 2.92 Å with Hf on Si's site (5 Si and 3 Hf, which end at 2.53 to 3.54 Å). Those atoms are each site's nearest before the swap, and needn't be so afterwards. The distances that shorten by 0.4 Å or more, to under 3.6 Å, are 1 Hf–Si from 3.53 to 2.71 Å and 2 Hf–Se from 3.72 to 2.85 Å. In all, 1 Si and 1 Hf move by 0.9 to 1.0 Å.", "A learned potential (PET-OMat) gave DFT its first guess, and found no other low minimum by pushing the atoms around this pair, leaving aside any in which it goes back.", "The remaining notes are on the crystal's structure and ground state.", "Its volume ends 6% larger and its cell's c ends 12% longer than in the measured structure from which it began, which is beyond the usual error."]}, "run_times": {"this_property": ["The learned potential PET-OMat, relaxations of a supercell with an antisite pair (48 atoms, 1 defect position): 26 s on 16 vCPUs (AMD EPYC).", "r²SCAN relaxation in a fixed cell, 2 runs (48 atoms, 16 k-points): 43 s (4 steps) and 50 s (7 steps) on 16 vCPUs (AMD EPYC).", "r²SCAN single point, 2 runs (6 atoms): 7 s (128 k-points) and 18 s (1,152 k-points) on 4 vCPUs (AMD EPYC).", "r²SCAN single point (48 atoms, 144 k-points): 2.3 min on 16 vCPUs (AMD EPYC).", "Together these used 71 vCPU-minutes.", "Its runs, timed or not, include those on the perfect crystal."]}}